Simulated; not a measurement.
{"formula": "Ho5Mg24", "space_group": "I-43m", "property": "orbital make-up of the electronic states", "method": {"name": "r²SCAN, with Löwdin's projections of the states", "program": "our DFT code", "known_error": "In our tests on 61 crystals, our DFT code and VASP agreed within 0.05 eV on a centre and 1 point on a share nine times in ten, but another choice of orbitals often changes a share by 10 to 60% of itself, and typically moves a centre by 0.1 eV, or by 0.3 for an early metal's d and 0.7 for a metal's p."}, "notes": ["Our DFT code projects the states on free atoms' orbitals, made orthogonal by Löwdin's method, and our own script averages over energy, so counts and shares are approximate.", "A shell's centre is the mean energy of the middle 80% of its filled states, over all its element's atoms, and its marks are the means around their 10% and 90% points. Its count includes its share of the bonds, so a formally empty shell has one too.", "Energies are from the Fermi level, and states are counted down to −17 eV. A shell may have gaps between its marks, so its centre is a mean and needn't be a level. Weight in a distant band can pull a mark far out, and the centre too.", "Densities of states are of both spins, and are converged to about 5%, except beside narrow peaks and in dips. Those at the Fermi level are averaged over about 0.1 eV, so beside a steep edge they take in its tail.", "The d shell of Ho is wide enough to take in part of the neighbours' states, so its weight in the filled states and at the Fermi level can be too high.", "The remaining notes are on the crystal's structure and ground state.", "Ho is calculated as trivalent, with its 4f electrons held in the core, so their moment and levels are left out. Its PAW file is pslibrary's, regenerated with an added f projector that was set by agreement with VASP."], "caution": "Some of these results are doubtful; see the notes after them.", "structure": {"cell": {"a": 11.207}, "sites": [["Ho", "2a", 0, 0, 0], ["Ho", "8c", 0.1867, 0.1867, 0.1867], ["Mg", "24g", 0.0901, 0.0901, 0.7188], ["Mg", "24g", 0.1436, 0.1436, 0.4674]], "relaxed_in": "r²SCAN", "starting_structure": "a calculated one from the Materials Project"}, "values": {"filled_shells": {"Ho 5d": {"electrons_per_atom": 2.8, "centre_eV": -1.27, "lower_mark_eV": -3.3, "upper_mark_eV": -0.2}}, "states_at_the_fermi_level_per_eV_per_atom": 0.61, "mean_states_per_eV_per_atom_in_ranges_from_the_fermi_level": {"−1.5 to 0 eV": 0.54, "−0.3 to 0 eV": 0.58, "0 to 0.3 eV": 0.63, "0 to 1.5 eV": 0.61}, "shares_at_the_fermi_level_percent": {"Ho 5d": 47, "the rest": 53}, "states_at_the_fermi_level_per_eV_per_atom_of_its_element": {"Ho 5d": 1.67}}, "ground_state": {"method": "r²SCAN", "program": "our DFT code", "energy_above_hull_meV_per_atom": 4, "magnetic_order_without_4f_moments": "none"}, "notes_on_the_results": {"notes": ["Within 1.5 eV of the Fermi level the density of states, per eV and atom and averaged over about 0.1 eV, is highest (0.91) at +1.30 eV. Within 1.5 eV of the Fermi level it is lowest (0.30) at +0.75 eV.", "The rest of the states lies in shells that aren't named, such as most elements' outer s, or in no orbital, as between the atoms. At the Fermi level it is so large that the named shells are a poor description. Most metals' empty p shells aren't projected on, so their neighbours' counts and shares take in part of that weight."]}, "run_times": {"this_property": ["Our DFT code, r²SCAN single point with density of states (29 atoms, 5×5×5 k-mesh, 9×9×9 k-mesh for the density of states): 3.1 min on 16 vCPUs (Intel Xeon)."]}}